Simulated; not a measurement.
{"formula": "La2Mg3In4", "space_group": "Cmce", "property": "orbital make-up of the electronic states", "method": {"name": "r²SCAN, with Löwdin's projections of the states", "program": "our DFT code", "known_error": "In our tests on 61 crystals, our DFT code and VASP agreed within 0.05 eV on a centre and 1 point on a share nine times in ten, but another choice of orbitals often changes a share by 10 to 60% of itself, and typically moves a centre by 0.1 eV, or by 0.3 for an early metal's d and 0.7 for a metal's p."}, "notes": ["Our DFT code projects the states on free atoms' orbitals, made orthogonal by Löwdin's method, and our own script averages over energy, so counts and shares are approximate.", "A shell's centre is the mean energy of the middle 80% of its filled states, over all its element's atoms, and its marks are the means around their 10% and 90% points. Its count includes its share of the bonds, so a formally empty shell has one too.", "Energies are from the Fermi level, and states are counted down to −12 eV, or −17 for La 5d, In 5s and In 5p. A shell may have gaps between its marks, so its centre is a mean and needn't be a level. Weight in a distant band can pull a mark far out, and the centre too.", "Densities of states are of both spins, and are converged to about 5%, except beside narrow peaks and in dips. Those at the Fermi level are averaged over about 0.1 eV, so beside a steep edge they take in its tail.", "The rest of the states lies in shells that aren't named, such as most elements' outer s, or in no orbital, as between the atoms. Most metals' empty p shells aren't projected on, so their neighbours' counts and shares take in part of that weight.", "The d shell of La is wide enough to take in part of the neighbours' states, so its weight in the filled states and at the Fermi level can be too high.", "The f shell of La is empty in the free atom, so its count is mixed in from other states, and its weight in the filled states and at the Fermi level depends much on the projection.", "These states are calculated without spin–orbit coupling, which would split In 5p."], "structure": {"cell": {"a": 6.528, "b": 17.214, "c": 8.488}, "sites": [["La", "8f", 0, 0.1028, 0.4015], ["Mg", "4a", 0, 0, 0], ["Mg", "8e", 0.25, 0.2662, 0.25], ["In", "8e", 0.25, 0.4371, 0.25], ["In", "8f", 0, 0.1727, 0.0171]], "relaxed_in": "r²SCAN", "starting_structure": "a calculated one from the Alexandria database"}, "values": {"filled_shells": {"La 5d": {"electrons_per_atom": 2.3, "centre_eV": -1.52, "lower_mark_eV": -5.1, "upper_mark_eV": -0.2}, "La 4f": {"electrons_per_atom": 0.1, "centre_eV": -1.09, "lower_mark_eV": -3.4, "upper_mark_eV": -0.1}, "In 5s": {"electrons_per_atom": 1.3, "centre_eV": -5.41, "lower_mark_eV": -7.5, "upper_mark_eV": -2.2}, "In 5p": {"electrons_per_atom": 2.6, "centre_eV": -2.01, "lower_mark_eV": -5.4, "upper_mark_eV": -0.4}}, "states_at_the_fermi_level_per_eV_per_atom": 0.53, "mean_states_per_eV_per_atom_in_ranges_from_the_fermi_level": {"−1.5 to 0 eV": 0.63, "−0.3 to 0 eV": 0.71, "0 to 0.3 eV": 0.5, "0 to 1.5 eV": 0.53}, "shares_at_the_fermi_level_percent": {"La 5d": 46, "In 5p": 38, "In 5s": 4, "La 4f": 3, "the rest": 10}, "states_at_the_fermi_level_per_eV_per_atom_of_its_element": {"La 5d": 1.09, "La 4f": 0.073, "In 5s": 0.043, "In 5p": 0.45}}, "ground_state": {"method": "r²SCAN", "program": "our DFT code", "energy_above_hull_meV_per_atom": 56, "magnetic_order": "none"}, "notes_on_the_results": {"notes": ["Within 1.5 eV of the Fermi level the density of states, per eV and atom and averaged over about 0.1 eV, is highest (0.99) at the upper end of that range. Within 1.5 eV of the Fermi level it is lowest (0.36) at +0.45 eV."]}, "run_times": {"this_property": ["Our DFT code, r²SCAN single point with density of states (18 atoms, 180 k-points, 968-point k-mesh for the density of states): 2.2 min on 16 vCPUs (Intel Xeon)."]}}